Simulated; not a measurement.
{"fragment": "Sc(CH3NCH2)", "formula": "ScC2H5N", "face": "Al₃Sc(111)", "about": "Part of a network of reactions for the thermal atomic layer deposition of Al3Sc on itself. The slab was cut from the crystal at rev-vdW-DF2's lattice (a = 4.094 Å), and is 7.3 Å thick, with its lowest 50% of atoms held and Al and Sc outermost. In rev-vdW-DF2 it had the lowest surface energy of 9 endings of 5 low-index faces that aren't polar, each in its smallest cell, at chemical potentials midway between those of the film's equilibria with its two neighbouring solids. In rev-vdW-DF2's tests of this slab with Cl, CO and an adatom, a finer k-mesh than the energies' moved an energy of adsorption by up to 0.03 eV (2.3%), a wider cell (where the site was the same) by 0.04 eV (2.8%), and more held layers by 0.11 eV (7.6%), where the percentages are of those energies' mean size.", "method": "Plane-wave PAW DFT. rev-vdW-DF2 made the structures and vibrations, from starts that learned potentials proposed, and r²SCAN+rVV10, optB88-vdW and RPBE are single points on those structures. optB88-vdW is close kin to rev-vdW-DF2, so their agreement shows little, and RPBE has no dispersion, so it binds large fragments too weakly. A star marks what is adsorbed. Each fragment is alone in its cell on a clean face, where a film that grows is crowded and rough. Energies are electronic, with no zero-point energy unless they say so. The slab is Al48Sc16, with its lowest 32 atoms held, in a cell of 1.16 nm² by 25 Å, with a dipole correction. Its k-mesh is 2×2 shifted for structures and 3×3 shifted for energies, which are extrapolated from a Gaussian smearing of 0.2 eV. Each energy had a search for lower electronic states. rev-vdW-DF2's also tested for a magnet, and the other methods have spin only where it found one. Free molecules and solids were relaxed in rev-vdW-DF2 too, in cells and meshes of their own, and each method has one cutoff for them and the slab. Atoms count as bonded within 1.22 times the sum of their covalent radii plus 0.1 Å, and hollows of different stacking aren't told apart. Wavenumbers are with the slab held still, so by the reduced mass the stretch of a bond to one of its atoms is too low, by up to about half where that atom is much the lighter.", "search": "The learned potential PET-MAD relaxed 112 starts, which were made by docking it at random sites. It then tried 64 changes to the lowest. Another learned potential relaxed 144 more starts. DFT relaxed 5 of the proposed structures.", "known_errors": ["Against 9 binding energies of H, O and small molecules on Ru, Rh and Ir, derived from measurements, the mean absolute error was 0.33 eV (29% of the mean size) in rev-vdW-DF2, 0.49 (43%) in r²SCAN+rVV10, 0.33 (29%) in optB88-vdW and 0.29 (25%) in RPBE. In rev-vdW-DF2, all of them were too strong. RPBE's error is mostly that of NH₃ and two alkanes, which it binds too weakly or not at all. In rev-vdW-DF2, 7 differences between them of over 0.2 eV (0.61 on average) were 25% off, and 100% had the right sign. So rev-vdW-DF2 missed our pass mark (0.2 eV and 25%, with differences under 50% off and 85% right in sign). Trends between faces are barely tested. No measured case had a halogen, a precursor or a large ligand, or was on Mo or a compound.", "In all 26 whole reactions that were checked against tabulated enthalpies (of metal halides, carbonyls and RuO₄), all four methods put the way from the gaseous precursor to the film too far uphill, by a mean 1.6 to 1.9 eV a molecule (47% to 57% of the mean size). Their spread doesn't show this error, and how it's shared among the steps is unknown.", "A random 75 early fragments were searched again, about three times as hard and from another seed. In rev-vdW-DF2 that found a state over 0.1 eV lower (3% of a mean formation energy) in 6 of them, by at most 0.8 eV. The larger ones among them had had about 50 to 65 starts on PET-MAD, where later ones have 112."], "formation_energy_eV": {"reaction": "Sc(solid) + 2 CH4(g) + NH3(g) → Sc(CH3NCH2)* + 3 H2(g)", "rev-vdW-DF2": 1.06, "r²SCAN+rVV10": 1.24, "optB88-vdW": 0.99, "RPBE": 2.14, "range": "1.15 eV, 85% of their mean size (0.25 eV without RPBE)", "signs": "agree"}, "in_rev-vdW-DF2": {"bonded": "Sc to 3 Al and 1 Sc; C to 1 Al and 1 Sc; N to 1 Sc", "bonds_to_the_slab_Å": {"Sc1–Al(s)": [2.7, 2.73, 3.02], "Sc1–Sc(s)": [3.22], "C2–Al(s)": [2.21], "C2–Sc(s)": [2.51], "N5–Sc(s)": [2.23]}, "own_bonds_Å": {"C2–H3": 1.1, "C2–H4": 1.11, "Sc1–N5": 2.09, "C2–N5": 1.45, "N5–C6": 1.47, "C6–H7": 1.11, "C6–H8": 1.11, "C6–H9": 1.1}, "bader_charge_e": -0.06, "bader_charges_e": {"Sc1": 1.19, "C2": -0.31, "H3": -0.0, "H4": -0.0, "N5": -1.22, "C6": 0.29, "H7": -0.03, "H8": -0.01, "H9": 0.02}, "work_function_eV": {"clean": 4.43, "with_it": 3.43}, "d_band_centre_of_the_bonded_atoms_when_clean_eV": 1.95, "largest_move_of_a_slab_atom_Å": 0.33, "wavenumbers_cm-1": "74 105 119 131 182 210 219 239 273 397 508 598 860 1016 1067 1076 1153 1183 1389 1400 1411 1449 2846 2857 2914 2919 2931", "poses_and_their_eV_above_it_on_the_structures_mesh": [["Sc to 3 Al and 1 Sc; C to 1 Al and 1 Sc; N to 1 Sc", 0.0], ["Sc to 3 Al and 1 Sc; C to 1 Al and 1 Sc; N to 1 Sc", 0.05], ["Sc to 3 Al and 1 Sc; N to 1 Sc", 0.28], ["Sc to 3 Al and 1 Sc; C to 1 Sc; H to 1 Sc", 0.39]], "structure_Å": "Sc1 0.00 0.00 1.91; C2 1.52 -2.82 1.92; H3 2.38 -3.33 2.38; H4 0.60 -3.28 2.34; N5 1.55 -1.38 2.15; C6 2.41 -0.95 3.27; H7 2.39 0.15 3.36; H8 2.08 -1.40 4.23; H9 3.47 -1.22 3.11; Sc(s) 2.26 -1.33 0.04; Al(s) -0.62 -1.41 -0.31; Al(s) -2.00 1.24 0.01; Al(s) 1.08 1.33 -0.21; Al(s) 0.92 -3.83 0.05"}, "run_times": ["a search for a fragment's poses with the learned potential PET-MAD (73 atoms): 409 s on 16 vCPUs (AMD EPYC).", "relaxations with a learned potential, and not DFT (73 atoms): 22 s on one shared H100.", "rev-vdW-DF2 relaxation of a slab, 6 runs (64 to 73 atoms): 17 to 243 s each on 16 vCPUs (AMD EPYC).", "rev-vdW-DF2 single point on a slab, with a search for lower electronic states, 3 runs (64 to 73 atoms): 14 to 292 s each on 16 vCPUs (AMD EPYC).", "r²SCAN+rVV10 single point on a slab, with a search for lower electronic states, 2 runs (64 to 73 atoms): 59 to 116 s each on 16 vCPUs (AMD EPYC).", "optB88-vdW single point on a slab, with a search for lower electronic states, 2 runs (64 to 73 atoms): 23 to 30 s each on 16 vCPUs (AMD EPYC).", "RPBE single point on a slab, with a search for lower electronic states, 2 runs (64 to 73 atoms): 12 to 20 s each on 16 vCPUs (AMD EPYC).", "rev-vdW-DF2 force constants of an adsorbate by finite differences in the DFT code, 2 runs (73 atoms): 246 to 355 s each on 16 vCPUs (AMD EPYC)."]}